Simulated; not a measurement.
{"formula": "V12PtGa3", "space_group": "Pmmm", "property": "electric field gradients and quadrupole couplings", "method": {"name": "r²SCAN", "program": "dft", "known_error": "These runs use the DFT code's usual PAW data, as the ground state did."}, "notes": ["The gradients are for atoms at rest. Vzz is the tensor's principal value of largest size. A coupling is the size of eQVzz/h, for the isotope's tabulated quadrupole moment Q (Stone, IAEA, INDC(NDS)-0833, 2021). A site's number counts its element's sites in the structure's order.", "Spin–orbit coupling is left out, which can move the gradients at and beside Pt. In our tests it moved some heavy elements' by next to nothing, and Bi's in Bi₂Se₃ by over half.", "We haven't compared a gradient at Pt with measurement, so the known error doesn't cover it.", "The gradients are those of the magnetic state, whose order, uneven filling of the orbitals or slight distortion can give a site a gradient or an asymmetry that the structure's symmetry forbids. Where it makes a site's atoms differ, the largest is given. An NQR line leaves out the hyperfine field of that order, which would split it.", "The remaining notes are on the crystal's structure and ground state.", "r²SCAN can give a metal moments that are too large, or that the real one lacks, and can choose the wrong order."], "values": {"sites": {"V1": {"Vzz_1e21_V_per_m2": 2.0, "asymmetry": 0.62, "isotope": "51V", "quadrupole_coupling_size_MHz": 2.51, "highest_NQR_line_MHz": 0.516}, "V2": {"Vzz_1e21_V_per_m2": 2.42, "asymmetry": 0.08, "isotope": "51V", "quadrupole_coupling_size_MHz": 3.05, "highest_NQR_line_MHz": 0.652}, "V3": {"Vzz_1e21_V_per_m2": -2.15, "asymmetry": 0.39, "isotope": "51V", "quadrupole_coupling_size_MHz": 2.71, "highest_NQR_line_MHz": 0.571}, "V4": {"Vzz_1e21_V_per_m2": -1.15, "asymmetry": 0.3, "isotope": "51V", "quadrupole_coupling_size_MHz": 1.44, "highest_NQR_line_MHz": 0.307}, "V5": {"Vzz_1e21_V_per_m2": 2.12, "asymmetry": 0.69, "isotope": "51V", "quadrupole_coupling_size_MHz": 2.67, "highest_NQR_line_MHz": 0.543}, "Pt": {"Vzz_1e21_V_per_m2": -3.99, "asymmetry": 0.72, "Vzz_axis": "along a"}, "Ga1": {"Vzz_1e21_V_per_m2": 0.48, "asymmetry": 0.67, "isotope": "69Ga", "quadrupole_coupling_size_MHz": 2.0, "highest_NQR_line_MHz": 1.07}, "Ga2": {"Vzz_1e21_V_per_m2": -0.25, "asymmetry": 0.53, "isotope": "69Ga", "quadrupole_coupling_size_MHz": 1.04, "highest_NQR_line_MHz": 0.543}}}, "structure": {"cell": {"a": 4.775, "b": 4.776, "c": 9.585}, "sites": [["V", "2i", 0.2512, 0, 0], ["V", "2j", 0.2494, 0, 0.5], ["V", "2r", 0, 0.5, 0.1203], ["V", "2r", 0, 0.5, 0.371], ["V", "4v", 0.5, 0.2501, 0.2503], ["Pt", "1f", 0.5, 0.5, 0], ["Ga", "1h", 0.5, 0.5, 0.5], ["Ga", "2q", 0, 0, 0.2496]], "relaxed_in": "r²SCAN", "starting_structure": "a calculated one from the Alexandria database"}, "ground_state": {"method": "r²SCAN", "program": "dft", "energy_above_hull_meV_per_atom": 16, "magnetic_order": "antiferromagnetic", "kind_of_order_is_decided_in_this_method": false}, "notes_on_the_results": {"notes": ["By Löwdin's projections in the DFT code, Pt's d orbitals hold 8.76 electrons, and dxy + dx²−y² − (dxz + dyz)/2 − dz² is −0.01, with z along the axis of Vzz. These counts move charge from anions to cations, so they compare only between sites with like neighbours, and to about 0.03 electron. A positive imbalance makes Vzz more positive, but uneven p orbitals, which aren't counted, often outweigh it.", "The gradient at Pt is what is left of large parts that cancel.", "At V1, V2, V3, V4, V5, Ga1 and Ga2, a coarser mesh of k-points may change the gradient by up to a quarter, or by 0.04 × 10²¹ V/m² where it is small."]}, "run_times": {"this_property": ["r²SCAN single point with electric field gradients (32 atoms, 224 k-points, spin-polarised): 7.7 min on 16 vCPUs (Intel Xeon).", "r²SCAN single point with electric field gradients on a coarser k-mesh as a check (32 atoms, 108 k-points, spin-polarised): 3.0 min on 16 vCPUs (Intel Xeon).", "r²SCAN single point (32 atoms, 224 k-points, spin-polarised): 3.6 min on 16 vCPUs (AMD EPYC).", "Together these used 3.8 vCPU-hours."]}}